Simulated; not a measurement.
{"formula": "Mn6CoRu", "space_group": "Cmmm", "property": "Mössbauer parameters", "of": {"nucleus": "99Ru"}, "method": {"name": "r²SCAN", "program": "dft", "known_error": "In our tests its isomer shifts missed 11 measured ones by 0.06 mm/s on average, of a range of 1.9."}, "notes": ["The parameters are for atoms at rest. Velocities are for the γ ray of 89.4 keV. The coupling is eQVzz, for the excited level's tabulated quadrupole moment Q of +231 mb (Stone, IAEA, INDC(NDS)-0833, 2021).", "The hyperfine field rests on the calculated magnetic order, leaves out its orbital and dipolar parts, which can be as large, and isn't given as a value. In our tests on two oxides, with parallel spins, it was 0.9 and 2.9 times the measured one.", "The isomer shift is against Ru metal, from the density at the nucleus by a straight line that is fitted to the measured shifts of 11 sites. Four of those are complex ions, which we calculated in salts of our own choice. We haven't compared this nucleus's calculated couplings with measured ones.", "The gradients are those of the magnetic state, whose order, uneven filling of the orbitals or slight distortion can give a site a gradient or an asymmetry that the structure's symmetry forbids.", "The remaining notes are on the crystal's structure and ground state.", "r²SCAN puts the magnetic metals Cr, Fe and Co too low in energy beside many of their compounds, so one that has been made can seem unstable, most of all where that element is among its competing phases.", "r²SCAN can give a metal moments that are too large, or that the real one lacks, and can choose the wrong order.", "r²SCAN's large moments on Mn made several metals' volumes over 5% too large in our tests."], "structure": {"cell": {"a": 6.682, "b": 8.035, "c": 4.012}, "sites": [["Mn", "4e", 0.25, 0.25, 0], ["Mn", "4h", 0.2329, 0, 0.5], ["Mn", "4j", 0, 0.2603, 0.5], ["Co", "2a", 0, 0, 0], ["Ru", "2b", 0.5, 0, 0]], "relaxed_in": "r²SCAN", "starting_structure": "a calculated one from the Alexandria database"}, "values": {"sites": {"Ru": {"isomer_shift_mm_per_s": -0.12, "quadrupole_coupling_mm_per_s": 0.06, "Vzz_1e21_V_per_m2": 0.79, "asymmetry": 0.04, "Vzz_axis": "along c", "contact_hyperfine_field_T": null}}}, "ground_state": {"method": "r²SCAN", "program": "dft", "energy_above_hull_meV_per_atom": 23, "magnetic_order": "ferrimagnetic"}, "notes_on_the_results": {"notes": ["At Ru the calculation gives a contact hyperfine field of −30.1 T, counted as positive along the crystal's net spin moment.", "By Löwdin's projections, Ru's d orbitals hold 7.67 electrons, and dxy + dx²−y² − (dxz + dyz)/2 − dz² is −0.01, with z along the axis of Vzz. These counts move charge from anions to cations, so they compare only between sites with like neighbours, and to about 0.03 electron. A positive imbalance makes Vzz more positive, but uneven p orbitals, which aren't counted, often outweigh it."]}, "run_times": {"this_property": ["r²SCAN single point with electric field gradients, 2 runs (8 atoms, spin-polarised): 71 s (1,728 k-points) and 1.9 min (3,840 k-points) on 16 vCPUs (AMD EPYC).", "r²SCAN single point (8 atoms, 768 k-points, spin-polarised): 40 s on 16 vCPUs (AMD EPYC).", "Together these used 61 vCPU-minutes."]}}